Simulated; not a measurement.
{"formula": "C14H13N5O5", "space_group": "P-1", "property": "refractive index and optical absorption", "method": {"name": "r²SCAN+rVV10 by independent particles, moved to HSE06's gap, without excitons, local fields, phonons or spin–orbit coupling", "program": "dft", "known_error": "In our tests on three crystals of molecules or rare-gas atoms the refractive index was 6 to 9% too high, partly because their relaxed cells are denser than the measured ones."}, "notes": ["Local fields, which are strong in a molecule or a molecular ion, would lower the index most along its bonds, and can halve the birefringence, though they hardly changed a carbonate's.", "The onsets rest on HSE06's gap, which is too narrow in such crystals, and leave out excitons, which lower a real edge and so take back much of that error, or reverse it. In our two tests, that gap lay 0.3 and 0.4 eV above the measured edge of absorption.", "Coordinates of k are in the reciprocal axes of the conventional cell."], "caution": "The crystal's structure or ground state is in some doubt; see the notes after the results.", "values": {"refractive_index_at_long_wavelengths": 1.91, "electronic_permittivity": 3.65, "refractive_index_at_589_nm": 2.18, "refractive_index_at_589_nm_by_polarisation": {"at 32° from b": 1.5, "at 25° from a": 1.94, "at 30° from c": 2.86}, "birefringence_at_long_wavelengths": 0.805, "birefringence_at_589_nm": 1.369, "abbe_number": null, "onset_of_direct_absorption_at_1_per_μm_eV": 2.62, "onset_above_band_gap_eV": 0.05, "onset_of_direct_absorption_at_10_per_μm_eV": 2.64, "direct_absorption_at_589_nm_per_μm": 0, "efficiency_of_an_ideal_solar_cell_0.5_μm_thick_by_direct_absorption_percent": 8.6}, "structure": {"cell": {"a": 5.814, "b": 7.672, "c": 16.149, "alpha": 82.38, "beta": 81.01, "gamma": 86.44}, "sites": [["C", "2i", 0.0386, 0.4538, 0.1149], ["C", "2i", 0.0309, 0.4839, 0.807], ["C", "2i", 0.0707, 0.2212, 0.5222], ["C", "2i", 0.1015, 0.9716, 0.1008], ["C", "2i", 0.1086, 0.0574, 0.2458], ["C", "2i", 0.1638, 0.5025, 0.2333], ["C", "2i", 0.2074, 0.5481, 0.312], ["C", "2i", 0.2184, 0.9768, 0.1768], ["C", "2i", 0.2306, 0.6957, 0.5524], ["C", "2i", 0.2702, 0.4042, 0.1132], ["C", "2i", 0.2946, 0.6253, 0.4679], ["C", "2i", 0.4195, 0.9938, 0.319], ["C", "2i", 0.4413, 0.9012, 0.1822], ["C", "2i", 0.458, 0.0918, 0.7459], ["H", "2i", 0.0645, 0.8803, 0.7543], ["H", "2i", 0.0425, 0.9307, 0.9016], ["H", "2i", 0.0679, 0.5584, 0.9327], ["H", "2i", 0.071, 0.1539, 0.3956], ["H", "2i", 0.0316, 0.8422, 0.1014], ["H", "2i", 0.225, -0.0063, 0.0426], ["H", "2i", 0.2029, 0.4383, 0.7813], ["H", "2i", 0.2862, 0.1503, 0.7392], ["H", "2i", 0.3245, 0.4825, 0.4751], ["H", "2i", 0.3726, 0.5014, 0.3328], ["H", "2i", 0.4523, 0.6858, 0.4325], ["H", "2i", 0.4933, 0.0059, 0.3755], ["H", "2i", 0.4667, 0.1624, 0.8703], ["O", "2i", 0.255, 0.1566, 0.5399], ["O", "2i", 0.3491, 0.4315, 0.1845], ["O", "2i", 0.3592, 0.322, 0.9832], ["O", "2i", 0.3431, 0.6752, 0.6106], ["O", "2i", 0.381, 0.7292, 0.931], ["N", "2i", 0.0202, 0.7852, 0.5514], ["N", "2i", 0.0481, 0.6409, 0.3539], ["N", "2i", 0.0901, 0.6784, 0.4281], ["N", "2i", 0.2063, 0.0664, 0.3147], ["N", "2i", 0.4264, 0.3278, 0.0521]], "relaxed_in": "r²SCAN+rVV10", "starting_structure": "a measured one from the Crystallography Open Database"}, "ground_state": {"method": "r²SCAN+rVV10", "program": "dft", "energy_above_hull_meV_per_atom": 346, "magnetic_order": "none"}, "notes_on_the_results": {"notes": ["Every transition is moved up by 0.66 eV, which makes the least direct gap 2.62 eV, as in HSE06. The band gap in HSE06 is 2.57 eV, and without phonons nothing is absorbed between the two.", "The transition across r²SCAN+rVV10's least direct gap, at the zone-boundary point k = (0.5, 0, 0), is allowed: its Kane energy 2|p|²/m is 1.30 eV, as a mean over polarisations. That is summed over the 2 transitions within about 0.03 eV of the lowest.", "Some polarisation reaches 1 per μm at 2.62 eV, and at 4.05 eV all of them do, a spread of 1.43 eV. The first polarisation lies at 30° from c and the last at 38° from b, 80° apart.", "Up to 10 eV, the mean ε₂, smoothed by 0.1 eV, has 6 peaks, of which the lowest in energy and the most prominent are 8.5 at 2.8 eV, 1.7 at 4.2 eV, 2.7 at 5.3 eV and 3.3 at 6.0 eV.", "The mean index rises by 0.7386 from 656 to 486 nm, for an Abbe number of 1.6, which doesn't count, since the crystal absorbs at or near those wavelengths.", "Sunlight (AM1.5G) offers 5.4 mA/cm² above the band gap of 2.57 eV, of which a film 500 nm thick on a mirror, with no reflection at its front, absorbs 4.1 by direct transitions. With only the radiative loss of a perfect absorber with that gap, a film's efficiency would be 8.6%.", "The remaining notes are on the crystal's structure and ground state.", "Its volume ends 5% smaller than in the measured structure from which it began. The calculation leaves out thermal and zero-point expansion.", "In our tests on crystals of molecules, so narrow a gap in r²SCAN+rVV10 was typically 25 to 40% narrower than HSE06's, which may itself be too narrow."]}, "run_times": {"this_property": ["HSE06 single point with band energies (74 atoms, 18 k-points, bands at 6 k-points): 29 s on 32 vCPUs (Intel Xeon).", "r²SCAN+rVV10 single point with independent-particle optics (74 atoms, 30 k-points, 298 bands, k·p interpolation between the k-points): 99 s on 16 vCPUs (Intel Xeon).", "r²SCAN+rVV10 single point with independent-particle optics (74 atoms, 30 k-points, 1 k-point for the optics, 95 empty bands): 47 s on 16 vCPUs (AMD EPYC).", "Together these used 54 vCPU-minutes."]}}